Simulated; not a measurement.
{"formula": "C14H6Cl2CuN2O8", "space_group": "P-1", "property": "Bader charges", "method": {"name": "r²SCAN+rVV10, with Bader's analysis of the density", "program": "our DFT code", "known_error": "In our tests on over 100 crystals, our DFT code's and VASP's mean charges of an element differed by 0.01 e in the median, and by about 0.3 e at most, in perchlorates, where our DFT code's match a calculation with all the electrons."}, "notes": ["Sites are numbered by element in the order of the structure's list, and are given only where an element's atoms differ by 0.05 e or more.", "A Bader charge is not an oxidation state: in a salt it's usually smaller, and in an alloy it also counts how the atoms share the space.", "Our own script averages the atoms' charges, and gives any maximum of the density on a bond between two like atoms of a non-metal or metalloid to those atoms.", "The remaining notes are on the crystal's structure and ground state.", "Without a U, the gap in r²SCAN+rVV10 of a compound with moments on an open d shell can be several times too narrow.", "r²SCAN+rVV10 can choose the wrong magnetic order, or give one to a crystal that really has none."], "structure": {"cell": {"a": 4.978, "b": 11.63, "c": 13.845, "alpha": 83.48, "beta": 84.97, "gamma": 85.49}, "sites": [["Cu", "2i", 0.2092, 0.0508, 0.4711], ["C", "2i", 0.0151, 0.7835, 0.0638], ["C", "2i", 0.0177, 0.8688, 0.2456], ["C", "2i", 0.0247, 0.9094, 0.3437], ["C", "2i", 0.1278, 0.2262, 0.7635], ["C", "2i", 0.1305, 0.2664, 0.8539], ["C", "2i", 0.156, 0.9206, 0.1621], ["C", "2i", 0.1611, 0.8782, 0.0724], ["C", "2i", 0.2442, 0.8225, 0.5862], ["C", "2i", 0.224, 0.4427, 0.277], ["C", "2i", 0.249, 0.4383, 0.3759], ["C", "2i", 0.3829, 0.3647, 0.2234], ["C", "2i", 0.4161, 0.7247, 0.6335], ["C", "2i", 0.4387, 0.7196, 0.7331], ["C", "2i", 0.4294, 0.3555, 0.4195], ["O", "2i", 0.0063, 0.1824, 0.405], ["O", "2i", 0.1375, 0.1148, 0.1819], ["O", "2i", 0.1602, 0.1217, 0.5927], ["O", "2i", 0.2143, 0.9715, 0.3548], ["O", "2i", 0.298, 0.4157, 0.5703], ["O", "2i", 0.3528, 0.7065, 0.4423], ["O", "2i", 0.37, 0.9084, 0.5456], ["O", "2i", 0.4732, 0.9695, 0.8614], ["N", "2i", 0.2841, 0.0301, 0.1626], ["N", "2i", 0.4594, 0.3544, 0.5227], ["H", "2i", 0.0133, 0.75, -0.006], ["H", "2i", 0.0854, 0.5066, 0.2413], ["H", "2i", 0.1319, 0.4992, 0.4189], ["H", "2i", 0.2373, 0.2681, 0.6999], ["H", "2i", 0.2725, 0.9202, 0.0091], ["H", "2i", 0.323, 0.7816, 0.7758], ["Cl", "2i", 0.3199, 0.3827, 0.8632], ["Cl", "2i", 0.3619, 0.3743, 0.0992]], "relaxed_in": "r²SCAN+rVV10", "starting_structure": "a measured one from the Crystallography Open Database"}, "values": {"mean_charges_e": {"Cu": 1.21, "C": 0.32, "O": -0.84, "N": 0.38, "H": 0.13, "Cl": -0.22}, "charges_of_unlike_sites_e": {"C1": 0.03, "C2": 0.05, "C3": 1.73, "C4": 0.05, "C5": 0.05, "C6": 0.22, "C7": 0.02, "C8": 1.75, "C9": 0.05, "C10": 0.04, "C11": 0.06, "C12": 0.02, "C13": 0.06, "C14": 0.29, "O1": -1.18, "O2": -0.46, "O3": -1.19, "O4": -1.19, "O5": -0.5, "O6": -0.48, "O7": -1.22, "O8": -0.49, "N1": 0.41, "N2": 0.35}, "mean_basin_volumes_Å3": {"Cu": 9.1, "C": 9.8, "O": 15.6, "N": 6.9, "H": 6.1, "Cl": 31.1}}, "ground_state": {"method": "r²SCAN+rVV10", "program": "our DFT code", "energy_above_hull_meV_per_atom": 443, "magnetic_order": "antiferromagnetic"}, "notes_on_the_results": {"notes": ["The basins leave out 3% of the cell, where the density is under 0.001 electrons per bohr³."]}, "run_times": {"this_property": ["Our DFT code, r²SCAN+rVV10 single point with Bader charges (132 atoms, 36 k-points, spin-polarised): 7.6 min on 16 vCPUs (AMD EPYC)."]}}